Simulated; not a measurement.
{"property": "core-level binding energies and their shifts (XPS)", "surface": "bare monoclinic HfO₂(-111)", "species": "TiCl4 (titanium tetrachloride), adsorbed whole. Its Ti is bonded to 1 O of the surface; 3 of its Cl are each bonded to 1 Hf of the surface.", "structure_from": "r²SCAN+rVV10 in our DFT code relaxed it, after a search with a learned potential. It's the lowest structure found in which the adsorbate stays whole, and its reactions, which may lead lower, weren't searched for. In that functional it lies at -3.10 eV from the clean slab and the free adsorbate.", "series": ["Core levels after adsorption of compounds of Ti on bare monoclinic HfO₂(-111), changing the ligands", "Core levels after adsorption of the compounds MCl4 on bare monoclinic HfO₂(-111), changing the central atom M", "Core levels after adsorption of TiCl4 on bare oxides, changing the oxide", "Core levels after adsorption of TiCl4 on bare HfO₂, changing its form and face", "Core levels after adsorption of TiCl4 on monoclinic HfO₂(-111), changing how the surface is ended"], "slab": "The slab was cut from the bulk crystal, with 3 trilayers, of which the lowest is held. Its back is bare and relaxed. Here its cell has 72 O, 36 Hf, Ti and 4 Cl in all, on 1.31 nm², which makes 0.76 of the added species per nm².", "definition": "A binding energy is the energy that takes one electron out of that atom's core shell, with the other electrons relaxed and the nuclei held, as in the main line of an X-ray photoelectron spectrum (XPS). It counts from the clean face's vacuum level, with the substrate's own lines held where they are on the clean face, as spectra are aligned in practice. A measured spectrum counts from the sample's Fermi level, and so lies several eV lower, so it's the distances between the lines here, the substrate's included, that compare with one. A shift is this line less the other, so that a positive one is a higher binding energy. Its initial-state part is the change in the depth of the shell's Kohn–Sham level without a hole, and its final-state part is the rest, which is negative where the hole is better screened. Satellites, multiplets and vibrations are left out.", "method": "Plane-wave PAW DFT in VASP 6.6.1, in r²SCAN, HSE06 and PBEsol, all on that one structure, with a cutoff of 450 eV, real-space projectors, Gaussian smearing of 0.05 eV, the Γ point, and the Coulomb kernel cut off across the vacuum. The PAW files are O, Hf_sv_GW, Ti_sv and Cl_GW. Each energy is the difference of two self-consistent total energies, with and without the hole (ΔSCF). The hole is spherical and has no spin, and the rest of the core is frozen. The runs have no spin. The electron leaves the slab. Our own classical correction turns the thin slab, with a hole in every cell, into a thick solid with one hole. It treats the hole as a charge in a layered dielectric (after Komsa and Pasquarello, Phys. Rev. Lett. 110, 095505, 2013), whose permittivity is the slab's own answer to a field in r²SCAN. With a hole the bands' fillings are held, with few or no empty bands, so VASP's warnings of too few bands and of their order are expected. The energy is minimised until a step gains under 3 meV, or for at most 16 steps (twice, if those still gain over 30), in PBEsol from the ground state's orbitals, and then in each other functional from the last one's. That aims at the state which grows out of the ground state, though where the hole pulls an empty level down, electrons can drift into it. Charges are Bader's, from critic2, and count the hole's own. They're only a rough guide to a shift, since a hole makes its atom's basin swell, and the border between two atoms of one element moves easily. So a species' gain of Bader electrons overstates what the hole draws from the slab, most of all where its atom is bonded to the surface. A bond here is a distance within about 0.4 Å of the sum of two covalent radii.", "scale": "The calculation gives only differences, so each functional is made to match one measured line of each element, which no shift depends on: Ti 2p3/2 at 453.8 eV from the Fermi level in titanium (as given by the X-Ray Data Booklet), with HSE06 made to match r²SCAN on TiCl4 gas instead; Cl 2p3/2 at 207.39 eV in HCl gas (as given by Beach, 1985); Hf 4f7/2 at 14.2 eV from the Fermi level in hafnium (as given by the X-Ray Data Booklet), with HSE06 made to match r²SCAN on HfCl4 gas instead; O 1s at 539.9 eV in H2O gas (as given by Ozaki et al., 2016). ", "known_errors": "Our lab check was on OH, water and small molecules on oxides, half of them on TiO₂. r²SCAN missed 14 measured shifts between two lines of one element in one sample by 0.30 eV on average, or 11% of their mean size (HSE06 by 0.31 eV and PBEsol by 0.29 eV), and by 1.1 at most, and had the right sign in 14 of the 14 of 0.2 eV or more. It missed 4 distances between lines of unlike elements by 0.34 eV on average, or 0.16% (HSE06 by 0.26 eV and PBEsol by 0.53 eV), and by 0.5 at most. That met our own marks. It had no case like this one, with such a species on this sort of substrate, so these values' errors may be larger. A transition metal's own line in a compound is less sure: r²SCAN missed 6 measured shifts of Ti, Cr, Fe and Co between gases by 0.45 eV on average, or 18% (HSE06 by 0.30 eV). The scale of Ti and Hf is set in a metallic crystal, and carries over to other materials less well. On such scales r²SCAN's binding energies of gases were off from measurements by -0.1 to +0.1 eV for Sn, -1.2 to -0.3 eV for Ti, -1.1 to -0.3 eV for Cr, +0.3 to +0.4 eV for Fe and +0.2 to +0.9 eV for Co (at most 0.3%), and no other element was tested. A distance between such a line and another element's has that error too, and shifts between like compounds should be surer. On the molecules by which we chose the PAW files, r²SCAN's shifts differed on average from those of all-electron PySCF, whose whole core relaxes, by 0.09 eV for Ti (3%; 3 molecules; 0.10 eV in the final-state part alone), 0.09 eV for Cl (3%; 7 molecules; 0.03 eV in the final-state part alone), 0.04 eV for Hf (2%; 3 molecules; 0.25 eV in the final-state part alone) and 0.03 eV for O (2%; 8 molecules; 0.05 eV in the final-state part alone). In tests on a few insulators and semiconductors, a line moved by 0.03 eV on average and 0.16 at most with the holes twice as far apart, at the same coverage (21 holes, in PBEsol); by 0.03 eV on average and 0.10 at most with a thicker slab (9 holes, in PBEsol); by 0.01 eV on average and 0.08 at most with a finer k-mesh (15 holes, in PBEsol); by 0.03 eV on average and 0.13 at most with a cutoff of 600 eV and exact projectors (9 holes, in r²SCAN). Between our thin slabs of one compound, the distance of the substrate's own lines from each other varies by up to about 0.4 eV (0.7 in SrTiO₃). No shift of a surface species from a free molecule was checked against measurements, and such a one also has the error of the face's vacuum level. The lines are for this coverage, and include the field of the species in the other cells. In three PBEsol tests outside metals, a quarter of the coverage moved a line by 0.14 to 0.37 eV, or 14 to 27% of the species' change to the vacuum level. A line also depends on its structure: bonds 0.02 Å shorter moved one molecule's Hf 4f by 0.22 eV.", "substrate": {"about": "Its own lines are of a hole on one atom near the clean slab's middle, which is only 4 Å under its outermost atoms, moved by their initial-state shifts to the mean of that element's atoms there.", "binding_energy_eV": {"Hf 4f7/2": {"r²SCAN": 21.57, "HSE06": 21.54, "PBEsol": 21.24}, "O 1s": {"r²SCAN": 535.48, "HSE06": 535.48, "PBEsol": 535.65}}, "standard_deviation_of_those_atoms'_levels_in_r²SCAN_eV": {"Hf": 0.1, "O": 0.33}, "electronic_permittivity_in_the_slab's_middle_in_r²SCAN": 4.5, "change_of_the_vacuum_level_from_the_clean_face's_in_r²SCAN_eV": 0.41}, "lines": [{"line": "Ti 2p3/2", "atom": "Ti1", "which_is": "Ti in TiCl4, bonded to 4 Cl, and to O of the surface", "atoms_like_it_with_itself": 1, "bond_lengths_ang": {"Cl": [2.19, 2.31, 2.39, 2.54], "surface O": [1.75]}, "height_over_the_clean_face's_outermost_heavy_atom_ang": 1.5, "rerun": "So r²SCAN and HSE06 were run again from r²SCAN's own ground state, which stops sooner, with less of that transfer, and those are the values here. Where a transfer is real, the first value may be the better one. PBEsol's correction for the images takes the new dipole too. At first r²SCAN gave 463.26 eV.", "doubt": "Its energy was slow to settle, probably as electrons drifted into a level that the hole pulls down. So every functional's value may include some or all of that transfer, and a measured line may be split, or lie higher. ", "binding_energy_eV": {"r²SCAN": 463.43, "HSE06": 463.59, "PBEsol": 462.98}, "shifts": [{"from": "free TiCl4's Ti bonded to 4 Cl", "eV": {"r²SCAN": -1.53, "HSE06": -1.37, "PBEsol": -1.57}, "initial-state_part_in_r²SCAN_eV": -0.07, "final-state_part_in_r²SCAN_eV": -1.46}], "in_r²SCAN": {"bader_charge_without_and_with_the_hole_e": [2.1, 1.83], "species'_gain_of_bader_electrons_with_the_hole": 0.55, "correction_for_the_hole's_images_already_included_eV": 2.53}}, {"line": "Cl 2p3/2", "atom": "Cl2", "which_is": "Cl in TiCl4, bonded to Ti, and to Hf of the surface", "atoms_like_it_with_itself": 3, "bond_lengths_ang": {"Ti": [2.39], "surface Hf": [2.73]}, "height_over_the_clean_face's_outermost_heavy_atom_ang": 1.8, "binding_energy_eV": {"r²SCAN": 204.25, "HSE06": 204.31, "PBEsol": 204.25}, "shifts": [{"from": "free TiCl4's Cl bonded to Ti", "eV": {"r²SCAN": -1.78, "HSE06": -1.75, "PBEsol": -1.77}, "initial-state_part_in_r²SCAN_eV": -0.63, "final-state_part_in_r²SCAN_eV": -1.15}], "in_r²SCAN": {"bader_charge_without_and_with_the_hole_e": [-0.62, 0.05], "species'_gain_of_bader_electrons_with_the_hole": 0.2, "range_of_the_like_atoms'_initial-state_shifts_from_this_one_eV": [-0.13, 0.14], "correction_for_the_hole's_images_already_included_eV": 2.61}}, {"line": "Cl 2p3/2", "atom": "Cl3", "which_is": "Cl in TiCl4, bonded to Ti", "atoms_like_it_with_itself": 1, "bond_lengths_ang": {"Ti": [2.19]}, "height_over_the_clean_face's_outermost_heavy_atom_ang": 3.3, "binding_energy_eV": {"r²SCAN": 204.34, "HSE06": 204.41, "PBEsol": 204.34}, "shifts": [{"from": "free TiCl4's Cl bonded to Ti", "eV": {"r²SCAN": -1.69, "HSE06": -1.65, "PBEsol": -1.69}, "initial-state_part_in_r²SCAN_eV": -0.52, "final-state_part_in_r²SCAN_eV": -1.17}], "in_r²SCAN": {"bader_charge_without_and_with_the_hole_e": [-0.5, 0.12], "species'_gain_of_bader_electrons_with_the_hole": 0.25, "correction_for_the_hole's_images_already_included_eV": 2.75}}, {"line": "Hf 4f7/2", "atom": "Hf4", "which_is": "surface Hf bonded to 6 O, and to Cl of the species", "atoms_like_it_with_itself": 3, "bond_lengths_ang": {"O": [2.03, 2.12, 2.13, 2.15, 2.17, 2.17], "species Cl": [2.77]}, "height_over_the_clean_face's_outermost_heavy_atom_ang": -1.4, "binding_energy_eV": {"r²SCAN": 21.71, "HSE06": 21.7, "PBEsol": 21.36}, "shifts": [{"from": "the substrate's own line", "eV": {"r²SCAN": 0.14, "HSE06": 0.16, "PBEsol": 0.12}, "initial-state_part_in_r²SCAN_eV": 0.12, "final-state_part_in_r²SCAN_eV": 0.02}], "in_r²SCAN": {"bader_charge_without_and_with_the_hole_e": [2.63, 2.75], "range_of_the_like_atoms'_initial-state_shifts_from_this_one_eV": [-0.08, 0.21], "correction_for_the_hole's_images_already_included_eV": 2.27}}, {"line": "O 1s", "atom": "O5", "which_is": "surface O bonded to 2 Hf, and to Ti of the species", "atoms_like_it_with_itself": 1, "bond_lengths_ang": {"Hf": [2.13, 2.32], "species Ti": [1.75]}, "height_over_the_clean_face's_outermost_heavy_atom_ang": 0.1, "binding_energy_eV": {"r²SCAN": 536.27, "HSE06": 536.3, "PBEsol": 536.36}, "shifts": [{"from": "the substrate's own line", "eV": {"r²SCAN": 0.79, "HSE06": 0.81, "PBEsol": 0.7}, "initial-state_part_in_r²SCAN_eV": 0.86, "final-state_part_in_r²SCAN_eV": -0.07}], "in_r²SCAN": {"bader_charge_without_and_with_the_hole_e": [-1.14, -0.73], "correction_for_the_hole's_images_already_included_eV": 2.5}}], "agreement_of_the_functionals": {"shifts_whose_sign_they_agree_on": 5, "shifts_whose_sign_they_disagree_on": 0, "their_mean_span": "0.09 eV, or 7% of the shifts' mean size"}, "clean_face's_top_atoms'_binding_energies_in_r²SCAN_eV": ["O bonded to 2 Hf, 0.0 Å deep: 534.35", "Hf bonded to 6 O, 1.4 Å deep: 21.67", "O bonded to 3 Hf, 0.5 Å deep: 535.17", "Hf bonded to 7 O, 1.4 Å deep: 21.33", "O bonded to 4 Hf, 2.2 Å deep: 535.37", "O bonded to 3 Hf, 1.0 Å deep: 535.04", "O bonded to 3 Hf, 2.5 Å deep: 535.28"], "structure": {"about": "In Å, with z along the outward normal. The atoms with lines are numbered, and the rest of the species and the slab's nearest atoms follow.", "cell_ang": [[11.87, 0.0, 0.0], [-4.945, 11.033, 0.0], [0.0, 0.0, 23.0]], "atoms": ["Ti1 0.00 0.00 0.00", "Cl2 -1.66 1.69 0.25", "Cl3 1.20 0.60 1.73", "Hf4 1.28 -3.19 -2.90", "O5 0.41 0.85 -1.47", "Cl 1.60 -1.91 -0.47", "Cl -1.56 -1.70 0.07", "O -0.63 -3.74 -2.48", "O 1.68 -5.19 -3.48", "O 2.52 -1.66 -3.71", "Hf 1.46 0.14 -3.18", "O 3.25 -3.69 -2.20", "O 0.89 -3.31 -5.03", "O 0.09 -1.38 -2.99", "Hf -1.37 1.98 -2.44", "O -0.28 1.21 -3.98", "Hf -1.88 -2.00 -2.68", "O 0.05 3.53 -2.39", "O 3.24 0.16 -2.08", "O -2.41 0.08 -2.23", "O 2.36 2.12 -3.52", "O -3.08 -3.59 -2.03", "O 2.54 -7.20 -2.04", "Hf 2.02 -5.14 -5.56", "Hf 4.37 -1.77 -2.41", "Hf 2.20 -1.74 -5.84", "Hf 3.75 -5.67 -2.71", "O 3.31 -3.57 -5.75"]}, "run_times": ["the ground state of a slab in VASP, in PBEsol and then r²SCAN and then HSE06, with its answer to a field (113 atoms): 3,030 s on 16 vCPUs (Intel Xeon).", "a core hole of a slab in VASP, in PBEsol and then r²SCAN and then HSE06, 5 runs (113 atoms): 1,339 to 2,317 s each on 16 vCPUs (AMD EPYC, Intel Xeon).", "a core hole of a slab in VASP, in r²SCAN and then HSE06 (113 atoms): 2,774 s on 16 vCPUs (AMD EPYC)."]}